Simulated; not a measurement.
{"formula": "Y2RhB10", "space_group": "Pbam", "property": "relaxed structure and formation energy", "method": {"name": "r²SCAN", "program": "dft", "known_error": "On alloys and other crystals with few anions or none in our tests, it missed measured formation enthalpies by 0.05 eV per atom and volumes by 1.5% on average. Its competing phases and elements may have used one too. Put on one zero, their energies agreed within 0.13 meV per atom in nine of ten, but about one magnetic run in fifty ended in another state."}, "notes": ["A learned potential took the relaxation's first steps, and DFT finished it. No distortion of lower symmetry was looked for, except any that an order of spins or orbitals brings, so the crystal may be unstable against one.", "The hull is built from a list of measured and predicted phases of these elements, in the same method. Most of those were relaxed by a learned potential and then loosely by DFT, which in a few left the potential's cell as it was.", "In our tests the cohesive energies of 22 transition metals missed by 0.4 eV per atom on average, and a compound carries its elements' errors in proportion.", "The states at the Fermi level are averaged over about 0.1 eV.", "A label such as B1 counts that element's sites, in the structure's order.", "The formation energy is relative to hcp Y (ferromagnetic in r²SCAN, unlike the real metal; the moments lower that metal by about 40 meV per Y atom), fcc Rh and α-rhombohedral B.", "Our list of phases has no other structure of this formula, so none was compared."], "structure": {"cell": {"a": 5.66, "b": 11.291, "c": 4.155}, "sites": [["Y", "4g", 0.2017, 0.3643, 0], ["Rh", "2b", 0, 0, 0.5], ["B", "4h", 0.0537, 0.1924, 0.5], ["B", "4h", 0.1194, 0.5424, 0.5], ["B", "4h", 0.1385, 0.6975, 0.5], ["B", "8i", 0.2183, 0.1186, 0.1988]], "relaxed_in": "r²SCAN", "before_relaxation": {"source": "a calculated one from the Alexandria database", "space_group": "Pbam", "cell": {"a": 5.687, "b": 11.318, "c": 4.166}, "sites": [["Y", "4g", 0.1999, 0.3637, 0], ["Rh", "2b", 0, 0, 0.5], ["B", "4h", 0.055, 0.1929, 0.5], ["B", "4h", 0.1187, 0.5425, 0.5], ["B", "4h", 0.1376, 0.6976, 0.5], ["B", "8i", 0.2193, 0.119, 0.1986]]}}, "values": {"formation_energy_eV_per_atom": -0.588, "energy_above_hull_meV_per_atom": 0, "cohesive_energy_eV_per_atom": 6.4, "band_gap_eV": 0.0, "states_at_fermi_level_per_eV_per_atom": 0.15, "unenhanced_sommerfeld_coefficient_mJ_per_K2_per_mol_of_atoms": 0.36, "density_g_per_cm3": 4.86, "volume_Å3_per_atom": 10.21, "magnetic_order": "none", "dimensions_of_bonding": 3, "is_polar": false, "nearest_neighbours_Å": {"B–B": 1.65, "Rh–B": 2.19, "Y–B": 2.86}, "neighbours": {"Y": "20 B at 2.86 to 3.04 Å and 2 Rh at 3.08 Å", "Rh": "8 B (2 at 2.19 and 6 at 2.21 Å) and 4 Y at 3.08 Å", "B1": "4 B (1 at 1.65, 1 at 1.74 and 2 at 1.77 Å), 1 Rh at 2.19 Å and 4 Y (2 at 2.95 and 2 at 2.96 Å)", "B2": "4 B (1 at 1.66, 1 at 1.76 and 2 at 1.78 Å), 1 Rh at 2.21 Å and 4 Y (2 at 2.93 and 2 at 2.95 Å)", "B3": "5 B (1 at 1.65, 3 at 1.74 and 1 at 1.76 Å) and 4 Y (2 at 2.92 and 2 at 2.95 Å)", "B4": "4 B at 1.65 to 1.78 Å, 1 Rh at 2.21 Å and 4 Y at 2.86 to 3.04 Å"}, "shortest_distances_of_other_pairs_Å": {"Y–Y": 3.82}, "lowest_mixture_of_other_formulas": [{"formula": "YB4", "space_group": "P4/mbm", "share_of_atoms": 0.721, "formation_energy_eV_per_atom": -0.66, "structure_is_from": "the Materials Project"}, {"formula": "RhB", "space_group": "P6_3/mmc", "share_of_atoms": 0.154, "formation_energy_eV_per_atom": -0.435, "structure_is_from": "the Materials Project"}, {"formula": "YB12", "space_group": "Fm-3m", "share_of_atoms": 0.125, "formation_energy_eV_per_atom": -0.265, "structure_is_from": "the Materials Project"}], "energy_above_that_mixture_meV_per_atom": -12}, "notes_on_the_results": {"notes": ["The relaxed crystal is itself among the listed phases, one from Alexandria.", "No lower state came from starting with parallel or opposed spins."]}, "run_times": {"relaxation_and_ground_state": ["The learned potential PET-MAD, first guess at the structure, which DFT may not use (26 atoms): 16 s on 4 vCPUs (AMD EPYC).", "r²SCAN single point (26 atoms, 32 k-points, spin-polarised): 21 s on 4 vCPUs (AMD EPYC).", "r²SCAN single point, 12 runs: from 6 s (26 atoms, 168 k-points, light settings) to 56 s (52 atoms, 96 k-points, spin-polarised, light settings) on 16 vCPUs (AMD EPYC), summing to 3.7 min.", "r²SCAN relaxation (26 atoms, 140 k-points, 7 steps): 15 s on 16 vCPUs (AMD EPYC).", "r²SCAN single point with band energies (26 atoms, 180 k-points, bands at 177 k-points): 14 s on 16 vCPUs (AMD EPYC).", "Together these used 70 vCPU-minutes."]}}